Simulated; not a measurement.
{"material": "amorphous Sb₄₈Te₅₂", "family": "infrared chalcogenide glasses", "design": {"base": "Sb", "second": "Te", "second_percent": 52, "third": null, "third_percent": 0, "fourth": null, "fourth_percent": 0}, "nominal_atomic_percent": {"Sb": 48.0, "Te": 52.0}, "method": "One cell of this glass, which learned potentials quenched from the melt and DFT then relaxed. One cell's values scatter about the glass's. The melts were cooled under a load, which was chosen to bring six trial glasses near their measured densities. So fast a quench leaves more disorder than a real glass has, and the composition may really crystallise or unmix. VASP then calculated the cells in r²SCAN+rVV10 at one k-point, without spin. A cell counts as relaxed if no force is over 0.15 eV/Å. A learned potential proposes how the ions follow a strain or a field, and directions in which it slides are pinned. That can leave one cell's modulus a fifth too high. The moduli are Voigt's averages, an upper bound. Neighbours are counted within 0.4 Å of the sum of their covalent radii but not across four-membered rings, and their means are over the atoms. The mean bond length averages each kind of bond's median. The formation energy is from the elements' crystals and molecules, whose runs had their own cutoff and k-meshes, with no correction. The electrons' responses are plain r²SCAN's. The spectrum is of independent electrons on a finer mesh, with the empty bands raised by HSE06's shift. Tauc's line is fitted where α is 100,000 to 400,000 per cm. The index is at 1550 nm, from that spectrum alone. The index leaves out the defects' absorption, below the Tauc gap or under 0.25 eV in r²SCAN. A nearly gapless cell's index can be a fifth from the others'.", "check_against_measurements": {"summary": "Against measurements on chalcogenide films and glasses, this method's mean error, and its root-mean-square error in a change, were: density 3% low and 4% (32 cases, and 1 with no value); Young's modulus 14% low and 20% (32 cases); index 7% high and 11% (18 cases); dielectric constant κ 4% high and 24% (8 cases, and 2 with no value); Tauc gap 22% low and 29% (27 cases). Over amorphous materials of all sorts, they were 1% high and 2% for 50 bond lengths, and 1% high and 13% for 53 coordination numbers. Between like materials the Tauc gap did no better than predicting no change. There were too few cases to judge dielectric constant κ. No formation energy or thermal conductivity was compared.", "properties": {"density": {"bar": "met", "least_change_taken_as_resolved": "10%"}, "Young's modulus": {"bar": "missed, with an error in a change of 20%, against a bar of 13% and 44% for predicting no change", "least_change_taken_as_resolved": "22%"}, "refractive index": {"bar": "missed, with an error in a change of 11%, against a bar of 3.5% and 22% for predicting no change", "least_change_taken_as_resolved": "13%"}, "mean bond length": {"bar": "missed, with an error in a change of 2.7% among films, against a bar of 2% and 22% for predicting no change", "least_change_taken_as_resolved": "4%"}, "mean coordination number": {"bar": "missed, with an error in a change of 13% (15% among films), against a bar of 10% and 69% for predicting no change", "least_change_taken_as_resolved": "17%"}}, "failed": {"Tauc gap, between like materials": "an error in a change of 29%, against a bar of 9% and 24% for predicting no change"}}, "atoms_in_the_cell": {"Sb": 48, "Te": 52}, "density_g_per_cm3": 5.784, "youngs_modulus_gpa": 19.479, "mean_coordination": 2.7, "mean_bond_length_angstrom": 2.909, "formation_energy_ev_per_atom": 0.027, "bulk_modulus_gpa": 16.466, "shear_modulus_gpa": 7.476, "failures": [], "structure_from_the_learned_potential": {"cubic_cell_side_angstrom": 14.993, "positions_angstrom": {"Sb": [[5.186, 14.504, 12.915], [9.426, 10.378, 5.502], [6.132, 0.751, 2.133], [0.045, 7.855, 5.534], [6.649, 12.137, 7.589], [14.667, 9.475, 8.52], [12.351, 4.143, 0.459], [9.909, 14.417, 8.262], [1.158, 2.769, 7.796], [13.093, 13.78, 10.78], [1.597, 0.459, 6.01], [6.166, 12.88, 2.262], [9.674, 4.326, 8.581], [0.367, 11.553, 10.372], [8.878, 12.231, 0.638], [0.177, 1.018, 14.123], [8.671, 1.525, 14.125], [2.065, 7.75, 8.475], [4.179, 14.378, 6.664], [8.081, 10.357, 11.85], [13.185, 5.757, 7.845], [0.034, 6.143, 3.191], [7.739, 6.917, 1.557], [3.0, 2.456, 3.878], [2.045, 9.688, 4.593], [10.259, 6.358, 12.675], [14.153, 7.839, 10.91], [13.285, 11.711, 0.731], [12.061, 3.638, 3.724], [5.566, 6.915, 5.184], [2.712, 2.306, 10.702], [2.562, 10.864, 12.084], [1.626, 13.492, 3.393], [4.174, 8.745, 1.196], [0.847, 6.109, 14.327], [12.767, 9.058, 4.231], [4.142, 12.881, 0.181], [8.176, 9.643, 14.616], [1.444, 14.583, 8.856], [4.215, 4.43, 1.844], [5.483, 4.589, 6.953], [10.992, 10.288, 12.06], [6.156, 8.163, 8.98], [11.006, 13.35, 3.824], [9.036, 1.841, 5.082], [5.818, 4.113, 11.864], [11.976, 2.836, 11.768], [2.773, 12.118, 8.159]], "Te": [[0.09, 8.188, 1.062], [4.228, 12.546, 4.423], [0.217, 13.092, 14.07], [12.1, 1.409, 14.423], [5.47, 1.896, 10.168], [13.279, 5.527, 13.077], [9.019, 0.907, 1.9], [7.512, 13.799, 9.631], [10.554, 10.679, 2.472], [4.364, 9.121, 6.869], [2.657, 4.512, 6.18], [8.562, 10.196, 8.306], [0.429, 5.348, 9.501], [3.071, 8.263, 11.129], [14.367, 3.922, 5.364], [0.733, 11.74, 6.039], [5.529, 1.536, 4.833], [4.606, 5.696, 9.369], [11.494, 7.454, 9.962], [8.147, 13.416, 5.524], [7.805, 7.552, 11.606], [9.838, 4.585, 5.134], [4.651, 12.3, 10.719], [12.199, 6.423, 2.6], [5.244, 10.416, 14.068], [9.409, 4.669, 0.027], [11.671, 0.918, 5.379], [0.555, 3.859, 1.003], [12.268, 3.157, 8.661], [2.288, 14.907, 12.288], [13.397, 13.991, 2.401], [8.302, 1.933, 7.839], [1.517, 10.946, 1.979], [14.198, 10.137, 12.647], [6.328, 9.286, 2.945], [13.762, 14.416, 8.097], [11.948, 11.671, 5.933], [7.823, 6.747, 7.191], [11.396, 11.848, 9.558], [10.673, 0.38, 10.937], [3.142, 6.576, 3.339], [8.0, 13.787, 13.2], [5.913, 2.344, 14.241], [8.867, 3.824, 11.245], [10.874, 7.928, 5.932], [11.248, 12.622, 13.852], [6.731, 4.688, 3.209], [3.038, 4.09, 12.855], [2.763, 0.461, 1.569], [5.572, 6.582, 14.778], [14.559, 1.793, 11.429], [10.967, 8.521, 14.538]]}}, "structure_relaxed_by_dft": {"cubic_cell_side_angstrom": 15.302, "positions_angstrom": {"Sb": [[5.599, 14.97, 13.357], [9.646, 10.478, 5.699], [6.202, 0.863, 2.273], [0.033, 8.126, 5.447], [6.849, 12.399, 7.743], [14.869, 9.639, 8.883], [12.469, 4.177, 0.566], [10.147, 14.671, 8.501], [1.235, 2.706, 7.767], [13.27, 13.948, 11.044], [1.763, 0.257, 6.404], [6.3, 13.27, 2.413], [10.077, 4.485, 8.711], [0.177, 11.618, 10.883], [8.977, 12.549, 0.533], [0.183, 0.9, 14.387], [8.929, 1.875, 14.624], [1.977, 7.954, 8.658], [4.388, 14.37, 6.872], [8.306, 10.646, 12.089], [13.657, 5.574, 7.662], [0.149, 6.34, 3.16], [7.704, 6.934, 1.574], [3.191, 2.521, 4.163], [2.012, 10.037, 4.612], [10.308, 6.671, 12.847], [14.268, 7.937, 11.192], [13.492, 12.027, 0.737], [12.412, 3.381, 3.92], [5.752, 7.11, 5.293], [2.727, 2.161, 10.916], [2.777, 11.153, 12.159], [1.616, 13.819, 3.511], [4.289, 8.977, 1.148], [0.64, 5.966, 14.542], [12.928, 9.158, 4.255], [4.319, 13.39, 0.267], [8.227, 9.927, 14.865], [1.515, 14.593, 9.154], [4.145, 4.533, 2.141], [5.94, 4.816, 7.177], [11.243, 10.518, 12.332], [6.27, 8.402, 9.117], [11.215, 13.521, 3.862], [9.215, 1.781, 5.277], [5.868, 4.13, 11.951], [12.275, 2.891, 11.962], [2.813, 12.191, 8.171]], "Te": [[0.426, 8.195, 0.994], [4.241, 12.819, 4.465], [0.084, 13.342, 14.265], [12.135, 1.544, 14.552], [5.53, 1.875, 10.307], [13.293, 5.659, 13.476], [9.114, 0.965, 2.015], [7.696, 14.127, 9.773], [10.703, 11.055, 2.427], [4.578, 9.252, 6.87], [2.939, 4.466, 6.442], [8.758, 10.381, 8.431], [0.432, 5.56, 9.532], [3.062, 8.447, 11.284], [14.879, 3.957, 5.538], [0.614, 12.003, 6.059], [5.721, 1.523, 5.028], [4.784, 5.902, 9.498], [11.512, 7.939, 10.447], [8.395, 13.593, 5.688], [7.867, 7.852, 11.781], [10.064, 4.505, 4.901], [4.64, 12.537, 10.588], [12.565, 6.43, 2.819], [5.334, 10.837, 14.396], [9.443, 4.781, 15.271], [11.911, 0.955, 5.581], [0.23, 3.805, 0.963], [12.647, 3.147, 8.769], [2.506, 0.044, 12.849], [13.572, 14.317, 2.404], [8.609, 2.13, 8.062], [1.51, 11.328, 2.033], [14.589, 10.101, 13.113], [6.476, 9.392, 2.876], [14.141, 14.607, 8.418], [12.197, 11.778, 5.937], [8.039, 6.889, 7.46], [11.445, 12.2, 9.752], [10.926, 0.425, 11.145], [3.312, 6.815, 3.589], [8.322, 14.261, 13.431], [5.982, 2.332, 14.48], [9.165, 4.155, 11.351], [11.268, 8.136, 6.257], [11.411, 12.911, 14.225], [6.775, 4.687, 3.18], [3.031, 4.377, 12.614], [2.896, 0.482, 1.748], [5.561, 6.797, 15.052], [14.851, 1.666, 11.718], [11.064, 8.852, 14.756]]}}, "run_times": ["melt and quench on a learned NEP in LAMMPS, and an anneal on PET-MAD-S 1.6, 6 runs (100 atoms): 1,393 to 1,902 s each on 4 vCPUs (AMD EPYC).", "r²SCAN+rVV10 relaxation in VASP, 5 runs (100 atoms): 757 to 2,739 s each on 16 vCPUs (AMD EPYC).", "r²SCAN response to a field in VASP, 2 runs (100 atoms): 3,946 to 4,266 s each on 16 vCPUs (AMD EPYC).", "r²SCAN+rVV10 force constants in VASP, 2 runs (100 atoms): 602 to 1,017 s each on 16 vCPUs (AMD EPYC).", "r²SCAN+rVV10 elastic constants in VASP, 5 runs (100 atoms): 838 to 1,742 s each on 16 vCPUs (AMD EPYC, Intel Xeon).", "HSE06 levels in VASP, 3 runs (100 atoms): 186 to 257 s each on 16 vCPUs (AMD EPYC).", "r²SCAN optical spectrum in VASP, 3 runs (100 atoms): 931 to 998 s each on 16 vCPUs (AMD EPYC).", "r²SCAN response to a field in VASP, with no result: 12,854 s on 16 vCPUs (AMD EPYC)."]}